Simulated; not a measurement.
{"material": "amorphous Hf₅₅Sc₂₅Al₂₀ oxynitride with 50% N", "nominal_atomic_percent": {"Al": 8.26, "Hf": 22.73, "N": 29.34, "O": 29.34, "Sc": 10.33}, "how_its_cells_were_made": "The learned potential PET-MAD-S 1.6 cooled 6 melts of about 100 atoms (starting temperature 4000 to 4500 K) at 95 to 270 K/ps, with its pressure corrected to DFT's, to 45% of their starting temperature, and then to 300 K in a few ps. VASP, in r²SCAN+rVV10 without spin, then relaxed each glass's atoms and volume at 0 K. Springs kept the hot anions from pairing. So fast a quench leaves more disorder than a real glass has, and the composition may really crystallise or unmix.", "cell": "Number 1 of 6. One cell's values scatter about the glass's.", "atoms_in_the_cell": {"Al": 8, "Hf": 22, "N": 28, "O": 29, "Sc": 10}, "structure": {"method": "A learned potential's quench, last relaxed in r²SCAN+rVV10 by our DFT code.", "cubic_cell_side_angstrom": 10.716, "positions_angstrom": {"Al": [[1.51, 6.06, 1.14], [2.85, 5.6, 6.82], [8.49, 4.34, 8.16], [10.71, 5.12, 6.02], [1.49, 5.49, 3.78], [9.47, 7.76, 0.35], [8.81, 3.08, 10.61], [0.19, 8.2, 4.25]], "Hf": [[2.74, 9.61, 1.31], [4.22, 3.63, 4.19], [7.57, 8.49, 2.4], [9.06, 5.08, 2.57], [1.91, 10.64, 4.36], [7.59, 1.42, 2.45], [4.04, 0.87, 7.04], [1.58, 0.7, 9.68], [7.34, 1.15, 7.49], [10.4, 0.04, 2.0], [8.56, 0.19, 10.22], [6.87, 6.45, 10.06], [10.63, 10.32, 6.98], [8.69, 7.12, 5.69], [5.63, 3.93, 7.65], [5.82, 4.03, 1.45], [5.57, 6.43, 4.83], [4.5, 6.9, 1.91], [2.68, 8.56, 6.84], [7.74, 4.16, 5.22], [5.11, 9.9, 4.18], [6.12, 8.98, 7.64]], "N": [[9.43, 1.63, 0.95], [8.87, 9.4, 0.98], [2.1, 7.0, 8.2], [0.43, 4.85, 2.23], [3.54, 0.29, 0.06], [7.84, 4.2, 1.09], [0.99, 9.93, 0.34], [3.07, 7.77, 0.36], [5.75, 2.48, 2.88], [7.06, 10.29, 8.87], [3.6, 10.58, 2.97], [5.72, 4.4, 5.6], [0.95, 1.0, 5.87], [0.94, 1.32, 3.06], [5.44, 1.92, 8.08], [3.83, 4.71, 8.16], [2.57, 1.84, 8.15], [2.64, 4.73, 5.08], [0.09, 6.42, 4.71], [6.82, 10.26, 3.18], [7.73, 5.94, 4.2], [5.05, 5.27, 3.01], [6.91, 4.82, 8.89], [9.04, 5.38, 6.72], [5.23, 8.0, 3.53], [6.26, 10.55, 6.12], [1.07, 9.02, 5.64], [9.11, 0.47, 3.53]], "O": [[9.01, 0.85, 6.26], [1.61, 9.76, 8.21], [0.96, 9.23, 3.0], [1.16, 4.73, 7.33], [9.11, 8.95, 6.58], [7.76, 3.13, 6.99], [6.75, 7.59, 6.16], [8.6, 7.27, 9.64], [9.06, 8.45, 4.03], [8.08, 2.06, 9.33], [3.63, 2.08, 5.46], [0.33, 6.94, 0.01], [3.91, 7.01, 6.13], [2.14, 5.08, 10.44], [0.08, 3.57, 5.28], [1.55, 2.45, 10.64], [6.35, 7.59, 1.09], [3.08, 3.12, 2.49], [3.52, 10.07, 5.6], [4.99, 5.59, 0.27], [5.57, 7.42, 8.93], [4.79, 2.76, 0.14], [9.74, 4.17, 9.44], [6.77, 0.79, 0.68], [2.45, 6.49, 2.6], [8.57, 3.19, 3.69], [4.26, 9.65, 7.96], [10.21, 0.28, 8.92], [8.92, 6.87, 1.76]], "Sc": [[0.63, 5.43, 9.14], [5.42, 0.81, 9.96], [1.52, 8.34, 9.73], [3.19, 3.28, 9.62], [1.82, 2.85, 6.32], [10.18, 1.82, 4.61], [8.15, 10.15, 5.0], [1.18, 2.92, 1.84], [3.8, 6.41, 9.48], [4.16, 1.54, 1.84]]}}, "density": {"method": "The volume that VASP's r²SCAN+rVV10 gave after the learned potential's quench.", "known_error": "It was 4% from the measured density (root mean square) in 45 oxide glasses and dense films.", "g_per_cm3": 7.35}, "thermal_conductivity": {"method": "Calculated by the harmonic theory of Allen and Feldman, in r²SCAN+rVV10 without spin, by our plane-wave PAW DFT code. That relaxed the cell's atoms again at its volume, to 0.003 eV/Å, and found its force constants by perturbation theory, at 500 eV and Γ. They were interpolated to 4×4×4 wavevectors, with the long-ranged forces of the Born charges. A mode's diffusivity sums its couplings to the others by the heat flux, and we gave that sum's delta function a Gaussian's standard deviation of 1.3 meV, which is four spacings of the lower half of the modes. The modes have Bose–Einstein statistics, and the structure is frozen at every temperature. Anharmonicity, the long free paths of sound waves, any electrons' heat and a film's interfaces are left out.", "known_error": "It usually reads low, and it failed its check on films. For about 55 bulk oxide glasses at room temperature, it gave a median 0.8 of the measured value, and 0.65 to 1.1 for eight in ten. About a quarter of those were measured as diffusivities, which we multiplied by our own heat capacities. For 19 oxide and nitride films the median was 0.8 too, but that range was 0.5 to 1.6, and it predicted the changes between one laboratory's films no better than assuming none. In–Zn and In–Ga–Zn oxides read 0.45 to 0.75, and no oxide of Hf or Zr could be checked. Other temperatures are nearly unchecked, and the cold values can be much lower still, as Si₃N₄'s was at 100 K.", "cautions": ["Some of these results are doubtful; see the notes after them."], "at_300_k_w_per_m_k": 0.822, "along_x_y_and_z_at_300_k_w_per_m_k": [0.798, 0.807, 0.859], "by_temperature_w_per_m_k": {"100 K": 0.385, "150 K": 0.541, "200 K": 0.664, "250 K": 0.755, "300 K": 0.822, "400 K": 0.906, "500 K": 0.953, "600 K": 0.981}, "notes_on_the_results": {"cautions": ["In this cell, the Bragg reflections are near or over our limit for a glass, so there may be some crystalline order."]}}, "dielectric_response": {"method": "Perturbation theory in r²SCAN+rVV10 by our DFT code, on a shifted 2×2×2 mesh, with the ions' part from the harmonic modes at Γ. One soft mode can dominate that part in a cell.", "known_error": "These weren't themselves checked against measurements. In 356 oxide cells both constants were a median 2% above those of a method in VASP, whose static constant erred by about 25% against measured oxides. That one was 1.6 to 1.8 times too high for five of nine films with much La or Zr, and only 0.4 to 0.6 of the four highest measured constants, those of Nb₂O₅, SrTa₂O₆, LaLuO₃ and a bismuth borate.", "electronic_dielectric_constant": 5.4, "static_dielectric_constant": 22.2, "mean_born_charges_e": {"Al": 2.92, "Hf": 4.73, "N": -3.16, "O": -2.6, "Sc": 3.63}}, "notes_on_the_results": {"remarks": ["1 of the 6 melts showed Bragg peaks at first, and ended amorphous only when cooled again, faster."]}, "run_times": ["r²SCAN+rVV10 relaxation, perturbation theory with a field and Allen–Feldman sums in our DFT code (97 atoms): 663 s on 16 vCPUs (AMD EPYC)."]}